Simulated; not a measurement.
{"formula": "ZnCr2S4", "space_group": "Fd-3m", "property": "relaxed structure and ground state", "method": {"name": "PBEsol", "program": "dft", "in_general": "The crystal is relaxed with density functional theory in a plane-wave PAW code, using PBEsol, a GGA functional, with spin. DFT starts from a learned potential's guess (PET-MAD or PET-OMat) where that lies near the starting structure, and from the starting structure too where the guess goes far. A few collinear magnetic orders are tried wherever a moment survives, and the relaxation keeps the starting symmetry unless such an order lowers it. All this is at 0 K, for perfectly ordered crystals, without zero-point energy, spin–orbit coupling, a Hubbard U or long-range dispersion forces."}, "values": {"volume_Å3_per_atom": 17.06, "density_g_per_cm3": 4.14, "formation_energy_eV_per_atom": -0.77, "band_gap_eV": 0.52, "least_direct_gap_eV": 0.62, "magnetic_order": "antiferromagnetic", "net_spin_moment_μB_per_formula_unit": 0.0, "largest_atomic_spin_moment_μB": 2.52}, "structure": {"origin_choice": 2, "cell": {"a": 9.849}, "sites": [["Zn", "8a", 0.125, 0.125, 0.125], ["Cr", "16d", 0.5, 0.5, 0.5], ["S", "32e", 0.2599, 0.2599, 0.2599]], "relaxed_in": "PBEsol", "starting_structure": "a measured one from the Crystallography Open Database", "before_relaxation": {"space_group": "Fd-3m", "origin_choice": 2, "cell": {"a": 9.974}, "sites": [["Zn", "8a", 0.125, 0.125, 0.125], ["Cr", "16d", 0.5, 0.5, 0.5], ["S", "32e", 0.2596, 0.2596, 0.2596]]}}, "measured": ["Measured at an unlisted temperature: a = 9.974 Å (Wittlinger et al., Physics and Chemistry of Minerals, 1997; COD 9006521). The relaxed volume is 3.7% smaller. In the measured cell, the relaxed fractional coordinates put every atom within 0.01 Å of its measured place."], "notes_on_the_results": {"notes": ["Relaxed ZnCr₂S₄: space group Fd-3m, 14 atoms in the primitive cell, 17.06 Å³ per atom, 4.14 g/cm³", "Neighbours: Zn has 4 S at 2.30 Å [ZnS₄ tetrahedron]. Cr has 6 S at 2.37 Å [CrS₆ octahedron, angles 85 to 95°]. S has 1 Zn at 2.30 Å and 3 Cr at 2.37 Å. The shortest Cr–Cr distance is 3.48 Å.", "Formation energy: −0.770 eV per atom, from hcp Zn (space group P6_3/mmc), bcc Cr (space group Im-3m) and orthorhombic S₈ (space group Fddd).", "Magnetism: antiferromagnetic, with no net moment. Spins are opposed in 1/3 of the Cr–Cr pairs at 3.48 Å. The spins form (100) layers 2.5 Å apart, two up and two down. The moments within atomic spheres, whose radii are about 0.4 of each atom's shortest bond and so grow with it, are Cr ±2.52; S ±0.05 and 0.00 μB.", "This is the lowest state found from six collinear starts. On the structure relaxed from parallel spins, rougher runs with fewer k-points give the states these energies in meV per Cr, by the share of Cr–Cr pairs that are opposed: this order (1/3 at 3.49 Å and 2/3 at 6.05 Å), −17.4; 2/3 at 3.49 Å and 1/3 at 6.05 Å, −9.9; parallel, 0; half at 3.49 Å and half at 6.05 Å, +3.7. With each relaxed and with the full k-points, this state lies 27 meV per Cr below parallel spins. The list leaves out further states, from +5.3 up. In the list, the state at 0 is a metal.", "This order strains the crystal by up to 0.5% and shifts atoms by up to 0.03 Å, which is averaged out in the structure above. Before that averaging, Cr has 6 S (1 at 2.35, 2 at 2.36 and 3 at 2.38 Å).", "Band gap (PBEsol): 0.52 eV, indirect. The least direct gap is 0.62 eV. That is in the zone of the magnetic cell, which is twice as large as the crystal's primitive cell and folds its bands."]}, "run_times": {"this_calculation": ["PBEsol single point, 10 runs: from 7 s (14 atoms, 5×5×5 k-mesh, light settings) to 42 s (28 atoms, 64 k-points, spin-polarised, light settings) on 4 vCPUs (Intel Xeon), summing to 3.4 min.", "PBEsol single point (28 atoms, 96 k-points, spin-polarised): 10 s on 16 vCPUs (AMD EPYC).", "PBEsol relaxation, 2 runs (spin-polarised, 5 steps): 5 s (14 atoms, 6×6×6 k-mesh) and 31 s (28 atoms, 36 k-points) on 16 vCPUs.", "PBEsol single point with band energies, 2 runs (28 atoms, 96 k-points, spin-polarised): 12 s (bands at 6 k-points) and 45 s (bands at 40 k-points) on 16 vCPUs.", "Together these used 41 vCPU-minutes."]}}